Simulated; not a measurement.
{"series": "Ions by the loss of Br from AsOₙBr, in the gas", "what_changes": "the number of O ligands, n", "about": "These values are gathered from the members' own records, and the series may have further members that aren't given here. A pair of members is compared in the methods that have both. The methods disagree on it if two put it in opposite orders, each by more than any stated margin, and it's otherwise too close to tell if one is within that margin. Signs are counted likewise. A percentage is null where the mean size is within the margin. Agreement between methods doesn't show that they're right.", "quantities": [{"quantity": "the threshold at 0 K of dissociative attachment, with the electron on what is lost, in eV", "methods_and_checks": ["A threshold is the least energy that an electron has to bring for the parts at rest, with no barrier or resonance calculated, and a negative one means that the step gives out energy. Single points in PySCF, in a triple-zeta basis with diffuse functions (quadruple zeta for CCSD(T)), on ωB97X-D3(BJ) structures, with a shared spin–orbit shift and, unless the value is vertical, zero-point energy. A member may never have been made. Each ion has the lowest form that any start reached. Other isomers weren't searched for, and may lie lower. Thresholds of attachment aren't checked against measurements."], "members": [{"member": "e⁻ + AsBr → As + Br⁻", "ωB97M-V": -0.66, "PBE0-D3(BJ)": -0.52, "r²SCAN-D4": -0.51, "B2GP-PLYP-D3(BJ)": -0.64, "CCSD(T)": -0.81}, {"member": "e⁻ + AsOBr → AsO + Br⁻", "ωB97M-V": -0.47, "PBE0-D3(BJ)": -0.33, "r²SCAN-D4": -0.31, "B2GP-PLYP-D3(BJ)": -0.42, "CCSD(T)": -0.48}, {"member": "e⁻ + AsO2Br → AsO2 + Br⁻", "ωB97M-V": -1.25, "PBE0-D3(BJ)": -1.14, "r²SCAN-D4": -1.22, "B2GP-PLYP-D3(BJ)": -1.16, "CCSD(T)": -1.15}], "agreement": {"margin": 0.05, "all methods": {"on_each_member's_sign": {"agree": 3, "disagree": 0}, "on_each_pair's_order": {"agree": 3, "disagree": 0}}, "PBE0-D3(BJ) against ωB97M-V": {"on_each_member's_sign": {"agree": 3, "disagree": 0}, "on_each_pair's_order": {"agree": 3, "disagree": 0}, "mean_difference": 0.13, "mean_absolute_difference_as_percent_of_the_mean_size": 16.4, "mean_absolute_difference_in_changes_between_members_as_percent_of_their_mean_size": 3.8}, "r²SCAN-D4 against ωB97M-V": {"on_each_member's_sign": {"agree": 3, "disagree": 0}, "on_each_pair's_order": {"agree": 3, "disagree": 0}, "mean_difference": 0.113, "mean_absolute_difference_as_percent_of_the_mean_size": 14.3, "mean_absolute_difference_in_changes_between_members_as_percent_of_their_mean_size": 16.7}, "B2GP-PLYP-D3(BJ) against ωB97M-V": {"on_each_member's_sign": {"agree": 3, "disagree": 0}, "on_each_pair's_order": {"agree": 3, "disagree": 0}, "mean_difference": 0.0533, "mean_absolute_difference_as_percent_of_the_mean_size": 6.7, "mean_absolute_difference_in_changes_between_members_as_percent_of_their_mean_size": 9.0}, "CCSD(T) against ωB97M-V": {"on_each_member's_sign": {"agree": 3, "disagree": 0}, "on_each_pair's_order": {"agree": 3, "disagree": 0}, "mean_difference": -0.02, "mean_absolute_difference_as_percent_of_the_mean_size": 10.9, "mean_absolute_difference_in_changes_between_members_as_percent_of_their_mean_size": 32.1}}}, {"quantity": "the threshold at 0 K of dissociative ionisation, in eV", "methods_and_checks": ["A threshold is the least energy that an electron has to bring for the parts at rest, with no barrier or resonance calculated, and a negative one means that the step gives out energy. Single points in PySCF, in a triple-zeta basis with diffuse functions (quadruple zeta for CCSD(T)), on ωB97X-D3(BJ) structures, with a shared spin–orbit shift and, unless the value is vertical, zero-point energy. A member may never have been made. Each ion has the lowest form that any start reached. Other isomers weren't searched for, and may lie lower. The check that follows covers only the members that are marked as within it. On 16 measured thresholds of dissociative ionisation (of halomethanes, three hydrides and three carbonyls), ωB97M-V is off by a mean of 0.25 eV (2.1%), which passes the limit of 3% that was set beforehand, as do its trends."], "members": [{"member": "e⁻ + AsBr → As⁺ + Br + 2 e⁻", "note": "One determinant may give only part of the spin–orbit lowering of the free As⁺, so thresholds that produce it may be too high.", "ωB97M-V": 12.18, "PBE0-D3(BJ)": 12.56, "r²SCAN-D4": 12.78, "B2GP-PLYP-D3(BJ)": 12.27, "CCSD(T)": 12.25}, {"member": "e⁻ + AsOBr → AsO⁺ + Br + 2 e⁻", "ωB97M-V": 11.09, "PBE0-D3(BJ)": 11.43, "r²SCAN-D4": 11.52, "B2GP-PLYP-D3(BJ)": 11.08, "CCSD(T)": 11.05}, {"member": "e⁻ + AsO2Br → AsO2⁺ + Br + 2 e⁻", "ωB97M-V": 12.46, "PBE0-D3(BJ)": 12.83, "r²SCAN-D4": 12.96, "B2GP-PLYP-D3(BJ)": 12.81, "CCSD(T)": 12.78}], "agreement": {"margin": 0.05, "all methods": {"on_each_member's_sign": {"agree": 3, "disagree": 0}, "on_each_pair's_order": {"agree": 3, "disagree": 0}}, "PBE0-D3(BJ) against ωB97M-V": {"on_each_member's_sign": {"agree": 3, "disagree": 0}, "on_each_pair's_order": {"agree": 3, "disagree": 0}, "mean_difference": 0.363, "mean_absolute_difference_as_percent_of_the_mean_size": 3.1, "mean_absolute_difference_in_changes_between_members_as_percent_of_their_mean_size": 2.9}, "r²SCAN-D4 against ωB97M-V": {"on_each_member's_sign": {"agree": 3, "disagree": 0}, "on_each_pair's_order": {"agree": 3, "disagree": 0}, "mean_difference": 0.51, "mean_absolute_difference_as_percent_of_the_mean_size": 4.3, "mean_absolute_difference_in_changes_between_members_as_percent_of_their_mean_size": 12.4}, "B2GP-PLYP-D3(BJ) against ωB97M-V": {"on_each_member's_sign": {"agree": 3, "disagree": 0}, "on_each_pair's_order": {"agree": 3, "disagree": 0}, "mean_difference": 0.143, "mean_absolute_difference_as_percent_of_the_mean_size": 1.3, "mean_absolute_difference_in_changes_between_members_as_percent_of_their_mean_size": 26.3}, "CCSD(T) against ωB97M-V": {"on_each_member's_sign": {"agree": 3, "disagree": 0}, "on_each_pair's_order": {"agree": 3, "disagree": 0}, "mean_difference": 0.117, "mean_absolute_difference_as_percent_of_the_mean_size": 1.2, "mean_absolute_difference_in_changes_between_members_as_percent_of_their_mean_size": 26.3}}}, {"quantity": "the threshold at 0 K of dissociative attachment, with the electron on what remains, in eV", "methods_and_checks": ["A threshold is the least energy that an electron has to bring for the parts at rest, with no barrier or resonance calculated, and a negative one means that the step gives out energy. Single points in PySCF, in a triple-zeta basis with diffuse functions (quadruple zeta for CCSD(T)), on ωB97X-D3(BJ) structures, with a shared spin–orbit shift and, unless the value is vertical, zero-point energy. A member may never have been made. Each ion has the lowest form that any start reached. Other isomers weren't searched for, and may lie lower. Thresholds of attachment aren't checked against measurements."], "members": [{"member": "e⁻ + AsBr → As⁻ + Br", "ωB97M-V": 1.77, "PBE0-D3(BJ)": 1.95, "r²SCAN-D4": 1.96, "B2GP-PLYP-D3(BJ)": 1.88, "CCSD(T)": 1.74}, {"member": "e⁻ + AsOBr → AsO⁻ + Br", "ωB97M-V": 1.48, "PBE0-D3(BJ)": 1.52, "r²SCAN-D4": 1.54, "B2GP-PLYP-D3(BJ)": 1.58, "CCSD(T)": 1.54}, {"member": "e⁻ + AsO2Br → AsO2⁻ + Br", "ωB97M-V": -1.58, "PBE0-D3(BJ)": -1.26, "r²SCAN-D4": -1.18, "B2GP-PLYP-D3(BJ)": -1.44, "CCSD(T)": -1.44}], "agreement": {"margin": 0.05, "all methods": {"on_each_member's_sign": {"agree": 3, "disagree": 0}, "on_each_pair's_order": {"agree": 3, "disagree": 0}}, "PBE0-D3(BJ) against ωB97M-V": {"on_each_member's_sign": {"agree": 3, "disagree": 0}, "on_each_pair's_order": {"agree": 3, "disagree": 0}, "mean_difference": 0.18, "mean_absolute_difference_as_percent_of_the_mean_size": 11.2, "mean_absolute_difference_in_changes_between_members_as_percent_of_their_mean_size": 8.4}, "r²SCAN-D4 against ωB97M-V": {"on_each_member's_sign": {"agree": 3, "disagree": 0}, "on_each_pair's_order": {"agree": 3, "disagree": 0}, "mean_difference": 0.217, "mean_absolute_difference_as_percent_of_the_mean_size": 13.5, "mean_absolute_difference_in_changes_between_members_as_percent_of_their_mean_size": 10.1}, "B2GP-PLYP-D3(BJ) against ωB97M-V": {"on_each_member's_sign": {"agree": 3, "disagree": 0}, "on_each_pair's_order": {"agree": 3, "disagree": 0}, "mean_difference": 0.117, "mean_absolute_difference_as_percent_of_the_mean_size": 7.2, "mean_absolute_difference_in_changes_between_members_as_percent_of_their_mean_size": 1.2}, "CCSD(T) against ωB97M-V": {"on_each_member's_sign": {"agree": 3, "disagree": 0}, "on_each_pair's_order": {"agree": 3, "disagree": 0}, "mean_difference": 0.0567, "mean_absolute_difference_as_percent_of_the_mean_size": 4.8, "mean_absolute_difference_in_changes_between_members_as_percent_of_their_mean_size": 5.1}}}]}